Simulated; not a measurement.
{"step": "SiCl3* → SiCl2* + Cl*", "face": "C54-TiSi₂(111)", "about": "Part of a network of reactions for the thermal atomic layer deposition of TiSi2 on itself. The slab was cut from the crystal at rev-vdW-DF2's lattice (a = 4.805, b = 8.267, c = 8.541 Å), and is 6.9 Å thick, with its lowest 42% of atoms held and Si outermost. In rev-vdW-DF2 it had the lowest surface energy of 26 endings of 9 low-index faces that aren't polar, each in its smallest cell, at chemical potentials midway between those of the film's equilibria with its two neighbouring solids. In rev-vdW-DF2's tests of this slab with Cl, CO and an adatom, a finer k-mesh than the energies' moved an energy of adsorption by up to 0.01 eV (1.1%), a wider cell (where the site was the same) by 0.006 eV (0.5%), and more held layers by 0.04 eV (3.5%), where the percentages are of those energies' mean size. The film is taken to be this form of the crystal, though it may grow in another, or be amorphous.", "method": "Plane-wave PAW DFT in our DFT code. rev-vdW-DF2 made the structures and vibrations, from starts that learned potentials proposed, and r²SCAN+rVV10, optB88-vdW and RPBE are single points on those structures. optB88-vdW is close kin to rev-vdW-DF2, so their agreement shows little, and RPBE has no dispersion, so it binds large fragments too weakly. A star marks what is adsorbed. Each fragment is alone in its cell on a clean face, where a film that grows is crowded and rough. Energies are electronic, with no zero-point energy unless they say so. The slab is Ti24Si48, with its lowest 30 atoms held, in a cell of 1.36 nm² by 22.5 Å, with a dipole correction. Its k-mesh is 2×2 shifted for structures and 3×3 for energies, which are extrapolated from a Gaussian smearing of 0.2 eV. Each energy had a search for lower electronic states. rev-vdW-DF2's also tested for a magnet, and the other methods have spin only where it found one. Wavenumbers are with the slab held still, so by the reduced mass the stretch of a bond to one of its atoms is too low, by up to about half where that atom is much the lighter. Reactants and products are each at their lowest found, and apart, from runs that aren't among those timed here. Atoms count as bonded within 1.22 times the sum of their covalent radii plus 0.1 Å, and hollows of different stacking aren't told apart.", "search": "The learned potential PET-MAD began 18 scans and 40 guesses with the bonds half made, and refined the lowest, which it also tried at 24 other places. Another learned potential climbed from 32 copies of the lowest tops. DFT tried 4 of the lowest paths, and a lower one may exist. Moves between sites and conformers are taken to be faster than the step. One calculator jumped between all these structures, which is the likely cause of any warning on its trajectory's energy.", "known_errors": ["Against 15 barriers of small molecules on Ru, Rh, Ir and NiAl, derived from measurements (three are those of functionals that match molecular beams, one of them RPBE), the mean absolute error was 0.41 eV (46% of the mean size) in rev-vdW-DF2, 0.50 (55%) in r²SCAN+rVV10, 0.35 (39%) in optB88-vdW and 0.16 (18%) in RPBE. On average rev-vdW-DF2 put the 7 from the gas 0.56 eV (77%) too low, the 5 splittings on the surface 0.29 eV (31%) too low and the 3 recombinations 0.28 eV (22%) too high. In rev-vdW-DF2, 29 differences between them of over 0.2 eV (0.87 on average) were 58% off, and 86% had the right sign. So rev-vdW-DF2 missed our pass mark (0.2 eV and 25%, with differences under 50% off and 85% right in sign). RPBE met it. Trends between faces are barely tested. No measured case had a halogen, a precursor or a large ligand, or was on Mo or a silicide.", "A random 162 steps were searched again on PET-MAD alone, about three times as hard and from another seed. In rev-vdW-DF2 its top was over 0.1 eV lower (about 14% of a typical barrier) in 24, and that much higher in 11. Only 10 of the lower ones were converged saddles that lead to the products, and those were at most 0.5 eV lower.", "As a test of the program alone, VASP made r²SCAN+rVV10 single points on the same structures for 1099 steps of smaller fragments without spin. Its barriers differed from our DFT code's by a mean 0.004 eV (0.6% of their mean size), and by at most 0.03."], "outcome": "The top is a saddle that was converged on DFT's forces, with a negative curvature along its mode. DFT relaxations from its two sides gave the structures before and after it. Those could stop at 0.05 eV/Å, so either may be a shelf and no true minimum.", "top_above_the_reactants_eV": {"rev-vdW-DF2": 0.19, "r²SCAN+rVV10": 0.22, "optB88-vdW": 0.2, "RPBE": 0.11, "range": "0.11 eV, 61% of their mean size (0.03 eV without RPBE)"}, "reaction_energy_eV": {"rev-vdW-DF2": 0.08, "r²SCAN+rVV10": 0.09, "optB88-vdW": 0.14, "RPBE": 0.08, "range": "0.06 eV, of values near zero (0.06 eV without RPBE)", "signs": "agree"}, "rates": {"about": "By transition-state theory, at kT/h over the highest in free energy of the top and the two sides, with no tunnelling, diffusion or count of equivalent paths. Where two fragments meet, a constant is per site, and is to be multiplied by both coverages. The adsorbate's atoms vibrate harmonically on a rigid slab, with imaginary modes and those under 50 cm⁻¹ raised to that, which understates the entropy of what is loosely bound.", "°C": [200, 300, 400], "forward": {"rev-vdW-DF2_zero_point_change_to_the_top_eV": -0.01, "rev-vdW-DF2_prefactor_over_the_top_at_300_°C_per_s": "3.8e+12", "log10_rate_constant_per_s": {"rev-vdW-DF2": [10.7, 11.1, 11.3], "r²SCAN+rVV10": [10.3, 10.7, 11.0], "optB88-vdW": [10.6, 10.9, 11.2], "RPBE": [11.5, 11.7, 11.9], "range": [1.2, 1.0, 0.9], "range_without_RPBE": [0.4, 0.4, 0.3]}}, "backward": {"rev-vdW-DF2_zero_point_change_to_the_top_eV": 0.0, "rev-vdW-DF2_prefactor_over_the_top_at_300_°C_per_s": "2.0e+12", "log10_rate_constant_per_s": {"rev-vdW-DF2": [11.2, 11.4, 11.5], "r²SCAN+rVV10": [10.9, 11.1, 11.3], "optB88-vdW": [11.6, 11.8, 11.8], "RPBE": [12.1, 12.1, 12.1], "range": [1.2, 1.0, 0.8], "range_without_RPBE": [0.7, 0.7, 0.5]}}}, "in_rev-vdW-DF2": {"apart": {"SiCl3*": "Si to 1 Si and 1 Ti", "Cl*": "Cl to 1 Si and 1 Ti", "SiCl2*": "Si to 2 Si and 1 Ti"}, "along_the_path": {"before": {"eV_against_the_top_on_the_structures_mesh": -0.18, "parting_Si2–Cl4_Å": 2.13, "bonded": "Si to 1 Si and 1 Ti"}, "top": {"eV_against_the_top_on_the_structures_mesh": 0.0, "parting_Si2–Cl4_Å": 2.86, "bonded": "Si to 1 Si and 1 Ti; Cl to 1 Si"}, "after": {"eV_against_the_top_on_the_structures_mesh": -0.01, "parting_Si2–Cl4_Å": 3.32, "bonded": "Si to 1 Si and 1 Ti; Cl to 1 Si"}}, "at_the_top": {"bonds_to_the_slab_Å": {"Si2–Ti(s)": [2.48], "Si2–Si(s)": [2.62], "Cl4–Si(s)": [2.2]}, "own_bonds_Å": {"Cl1–Si2": 2.09, "Si2–Cl3": 2.08}, "bader_charge_e": -0.83, "bader_charges_e": {"Cl1": -0.73, "Si2": 1.32, "Cl3": -0.73, "Cl4": -0.7}, "work_function_eV": {"clean": 4.68, "with_it": 5.11}, "d_band_centre_of_the_bonded_atoms_when_clean_eV": 1.13, "largest_move_of_a_slab_atom_Å": 0.27, "wavenumbers_cm-1": "53i 34 50 60 98 117 125 176 225 271 489 503", "structure_Å": "Cl1 0.00 0.00 2.73; Si2 1.40 -0.91 1.48; Cl3 2.26 -2.36 2.69; Cl4 3.25 1.11 2.29; Ti(s) 1.47 -0.59 -0.98; Si(s) -0.21 -2.34 -0.02; Si(s) 2.80 1.40 0.16"}}, "run_times": ["a search for a fragment's poses with the learned potential PET-MAD (76 atoms): 456 s on 16 vCPUs (AMD EPYC).", "a search for a step's saddles with the learned potential PET-MAD (76 atoms): 578 s on 16 vCPUs (AMD EPYC).", "rev-vdW-DF2 search for a saddle and its ends in our DFT code, with the learned potential PET-MAD choosing the steps, 2 runs (76 atoms): 358 to 490 s each on 16 vCPUs (AMD EPYC).", "rev-vdW-DF2 relaxation of a slab in our DFT code (72 atoms): 25 s on 16 vCPUs (AMD EPYC).", "rev-vdW-DF2 single point on a slab in our DFT code, with a search for lower electronic states, 3 runs (72 to 76 atoms): 15 to 239 s each on 16 vCPUs (AMD EPYC).", "r²SCAN+rVV10 single point on a slab in our DFT code, with a search for lower electronic states, 2 runs (72 to 76 atoms): 68 to 131 s each on 16 vCPUs (AMD EPYC).", "optB88-vdW single point on a slab in our DFT code, with a search for lower electronic states, 2 runs (72 to 76 atoms): 23 to 40 s each on 16 vCPUs (AMD EPYC).", "RPBE single point on a slab in our DFT code, with a search for lower electronic states, 2 runs (72 to 76 atoms): 31 to 36 s each on 16 vCPUs (AMD EPYC).", "searches for saddles and their ends with a learned potential, and not DFT (76 atoms): 18 s on one shared H100.", "rev-vdW-DF2 force constants of an adsorbate by finite differences in our DFT code (76 atoms): 393 s on 16 vCPUs (AMD EPYC)."]}